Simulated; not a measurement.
{"formula": "MgIn2S4", "space_group": "Fd-3m", "property": "point defect", "of": {"defect": "Co on Mg's site"}, "method": {"name": "HSE06 supercell at one k-point, with the atoms held where r²SCAN left them after a search in PBEsol, and corrected for its size", "program": "VASP 6.6.1, with our DFT code for the band gap and the permittivities, and pydefect 0.10.1 for the correction", "known_error": "Twelve levels of V to Ni in five semiconductors, none an oxide or halide, lay 0.2 eV too near the valence band on average and up to 0.75."}, "notes": ["VASP then ran HSE06 on five of the defect's structures and on the perfect cell, with the atoms held. Those are the states that were stable in r²SCAN or might become so, with any other spin that lay lowest in PBEsol but that neither of the two could hold, and the hybrid hasn't tested any other charge. The valence-band top is the perfect cell's highest level, moved by r²SCAN's step from its k-point to the true top, and the gap of 2.7 eV is HSE06's by our DFT code.", "Where Co has a partly filled d or f shell, its levels are less sure, since its structures and spins come from semilocal functionals, and a hybrid too can misplace such a shell.", "Only the nearest neighbours are listed, so longer bonds may be left out.", "The remaining notes are on the crystal's structure and ground state.", "The gap in r²SCAN is typically 20 to 30% too narrow, by our tests."], "caution": "Some of these results are doubtful; see the notes after them.", "values": {"host_band_gap_eV": 2.75, "stable_charges": [0, -1], "transition_levels": [{"charges": "0/-1", "above_valence_band_eV": 2.73, "below_conduction_band_eV": 0.02}]}, "structure": {"origin_choice": 2, "cell": {"a": 10.8}, "sites": [["Mg", "8a", 0.125, 0.125, 0.125], ["In", "16d", 0.5, 0.5, 0.5], ["S", "32e", 0.257, 0.257, 0.257]], "relaxed_in": "r²SCAN", "starting_structure": "a calculated one from the Materials Project"}, "ground_state": {"method": "r²SCAN", "program": "our DFT code", "energy_above_hull_meV_per_atom": 0, "magnetic_order": "none"}, "notes_on_the_results": {"notes": ["Charges from +3 to −3 were calculated, in a supercell of 56 atoms whose images lie 10.8 Å apart. There, at one mean-value k-point, away from Γ, VASP relaxed 34 defect structures with PBEsol, and then, with r²SCAN, the best at each charge that the defect held. A relaxation stops, often at its first step in the second functional, once it is predicted to gain under 4 meV more in the first or 8 meV in the second, and that gain is counted. One that runs out of steps may have up to 50 meV left. The size correction (after Kumagai and Oba) uses a static permittivity of 11.4.", "As the Fermi level rises through the gap, the defect's charge goes from 0 to −1. (0/−1) lies 2.73 eV above the valence-band top and 0.02 eV below the conduction-band bottom. No positive state was found to be stable in the gap (though +1 misses by under 0.01 eV).", "Counting from the valence-band top, the study from r²SCAN's energies, in the same gap, has (+2/+1) at 0.39 eV; (+1/0) at 0.63 eV; (0/−1) at 2.42 eV.", "At a charge of 0, with three unpaired electrons and 93% of the atoms' spin on one Co, it has 4 S at 2.35 Å, where Mg had 4 S at 2.47 Å. At a charge of −1, with two unpaired electrons and 95% of the atoms' spin on one Co, it has 4 S at 2.36 Å, where Mg had 4 S at 2.47 Å.", "The level (0/−1) lies so near the conduction-band bottom that the charge −1 may not be stable. HSE06 often makes so wide a gap too narrow, by a few tenths of an eV or, in the widest, by over 2 eV, so levels may lie further from one edge or both than is given, and one just inside the true gap may be missed.", "The remaining notes are on the crystal's structure and ground state.", "Only estimates put some other structures of this formula higher, so one may still be lower. They rest partly on a stored DFT result in our DFT code's r²SCAN+rVV10, shifted by a fit to the scale of our DFT code's r²SCAN, and partly on a structure that a learned potential relaxed, and DFT didn't."]}, "run_times": {"this_property": ["Our DFT code, r²SCAN single point (14 atoms, 3×3×3 k-mesh): 3 s on 4 vCPUs (Intel Xeon 6975P-C).", "Our DFT code, HSE06 single point with band energies (14 atoms, 3×3×3 k-mesh, bands at 1 k-point): 76 s on 16 vCPUs (AMD EPYC).", "Our DFT code, r²SCAN single point with band energies (14 atoms, 4×4×4 k-mesh, bands at 4 k-points): 6 s on 4 vCPUs (AMD EPYC).", "Our DFT code, r²SCAN DFPT Γ-point phonons, permittivity and Born charges with their ground state (14 atoms, 4×4×4 k-mesh, further k-points of its own for the field's response): 32 s on 16 vCPUs (AMD EPYC).", "pydefect, finite-size charge corrections, 42 runs: 2 to 4 s each on 4 vCPUs, summing to 1.8 min.", "Its runs, timed or not, include those on the perfect crystal, and the semilocal search for the defect's structures."]}}